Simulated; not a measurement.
{"formula": "NbS2", "space_group": "P1", "property": "one free layer's structure and bands, and the energy to peel it off the crystal", "of": {"layer": "kind 3 of 3"}, "method": {"name": "r²SCAN+rVV10, with HSE06 for the gap that is marked so", "program": "dft", "known_error": "Layers with moments or a Hubbard U are all but untested against measurement, and in our tests of r²SCAN+rVV10 on others its exfoliation energies lay within the wide scatter of measurements for three crystals and 35% under the one measurement for a fourth, the gaps of 11 monolayers were on average a fifth narrower than tunnelling spectra give on a substrate (which itself narrows them), and the ionisation energies of three dichalcogenides were within 0.15 eV of the usual values on a substrate, so that with the narrow gaps their affinities came out 0.4 to 0.6 eV too large, while wide-gap BN's ionisation energy was 1.5 eV too small. Those tests were all without HSE06."}, "notes": ["The gap is called direct or indirect in the zone of the layer's magnetic cell.", "X lies along the layer's a, and Y along its b.", "The layer's values leave out spin–orbit coupling.", "The free layer keeps the order of spins that it has within the crystal, and no other was tried.", "The crystal has layers of more than one kind, which stay unlike when they are free, so the energies and the spacing are their means.", "The shortest contact between the crystal's layers is S–S.", "The layer was relaxed with about 14 Å of vacuum between its images, keeping its symmetry, and wasn't tested for distortions or unstable vibrations. Its cell is converged to about 0.3% by its stress, with any steps made between relaxations in fixed cells.", "The space group and the ground state are the bulk crystal's, as are the sizes of the errors in the later notes, though their warnings about the method hold for the layer too.", "The remaining notes are on the crystal's structure and ground state.", "r²SCAN+rVV10 can give a metal moments that are too large, or that the real one lacks, and can choose the wrong order."], "caution": "Some of these results are doubtful; see the notes after them.", "structure": {"free_layer": {"layer_group_in_its_standard_setting": "p-6m2", "cell": {"a": 3.339, "b": 11.586, "gamma": 90.0}, "columns": ["element", "x", "y", "height_Å", "moment_within_its_sphere_μB"], "atoms": [["Nb", 0.0, 0.0, 0.0, -0.45], ["Nb", 0.0, 0.5, 0.0, 0.45], ["Nb", 0.5, 0.25, 0.0, -0.12], ["Nb", 0.5, 0.75, 0.0, 0.12], ["S", 0.0, 0.3342, -1.56, 0.0], ["S", 0.0, 0.8342, -1.56, 0.0], ["S", 0.5, 0.0842, -1.56, 0.0], ["S", 0.5, 0.5842, -1.56, 0.0], ["S", 0.0, 0.3342, 1.56, 0.0], ["S", 0.0, 0.8342, 1.56, 0.0], ["S", 0.5, 0.0842, 1.56, 0.0], ["S", 0.5, 0.5842, 1.56, 0.0]], "relaxed_in": "r²SCAN+rVV10"}, "bulk_crystal": {"cell": {"a": 3.362, "b": 3.36, "c": 18.369, "alpha": 84.68, "beta": 89.92, "gamma": 60.01}, "sites": [["Nb", "1a", 0, 0, 0], ["Nb", "1a", 0.2126, 0.5554, 0.6661], ["Nb", "1a", 0.446, 0.1077, 0.332], ["S", "1a", 0.519, -0.0554, 0.5823], ["S", "1a", 0.306, 0.3895, 0.9159], ["S", "1a", 0.9067, 0.1658, 0.7502], ["S", "1a", 1.0831, 0.8322, 0.2472], ["S", "1a", 1.1386, 0.7183, 0.417], ["S", "1a", 0.6937, 0.6108, 0.0839]], "relaxed_in": "r²SCAN+rVV10", "starting_structure": "a calculated one from the Materials Project"}}, "values": {"exfoliation_energy_meV_per_Å2": 22.7, "exfoliation_energy_meV_per_atom": 74, "exfoliation_energy_from_a_better_stacking_meV_per_Å2": 24.6, "layer_band_gap_eV": 0.27, "layer_gap_is_direct": false, "layer_least_direct_gap_eV": 0.38, "layer_valence_top_at": "Γ", "layer_conduction_bottom_at": "a point 0.8 of the way from Γ to X", "layer_band_gap_hse06_eV": 0.69, "layer_ionisation_energy_eV": 6.33, "layer_electron_affinity_eV": 6.05, "layer_magnetic_order": "antiferromagnetic", "layer_thickness_between_outermost_nuclei_Å": 3.12, "layer_strain_when_freed_percent": {"least": -0.6, "greatest": -0.5}, "layer_spacing_in_the_crystal_Å": 6.09, "shortest_contact_between_layers_Å": 3.55}, "ground_state": {"method": "r²SCAN+rVV10", "program": "dft", "energy_above_hull_meV_per_atom": 32, "magnetic_order": "antiferromagnetic"}, "notes_on_the_results": {"notes": ["Those differ slightly, which adds to the error of any difference between the runs, and can by itself fail a check.", "By an estimate from runs of rigid layers, the crystal would gain 1.9 meV/Å² by sliding its layers to another stacking.", "Where the edges lie is less sure than the gap, since other valleys may come close.", "In HSE06, by the DFT code, at the same positions and without spin–orbit coupling, the layer's gap is 0.69 eV. The crystal's gap in HSE06 is zero.", "The cell given is the layer's magnetic one, with 4 times the area of its chemical cell.", "r²SCAN can give a metal moments that the real one lacks, so the layer's may be false, and so may the gap that it has with them.", "The remaining notes are on the crystal's structure and ground state.", "The crystal's relaxation moved far from the starting structure.", "The crystal's structure is within 0.1 Å of space group R3m.", "The crystal lies 32 meV per atom above another structure of this formula, one from the Materials Project in space group P6_3/mmc."]}, "run_times": {"this_property": ["r²SCAN+rVV10 single point, 23 runs (spin-polarised): from 21 s (12 atoms, 85 k-points, cell with vacuum) to 8.6 min (36 atoms, 340 k-points) on 16 vCPUs (AMD EPYC), summing to 2.1 h.", "r²SCAN+rVV10 single point, 3 runs (cell with vacuum): from 7 s (3 atoms, 256 k-points) to 22 s (12 atoms, 27 k-points, spin-polarised) on 4 vCPUs (AMD EPYC), summing to 36 s.", "r²SCAN+rVV10 relaxation in a fixed cell, 12 runs (12 atoms, 85 k-points, cell with vacuum): from 10 s (4 steps) to 23 s (spin-polarised, 5 steps) on 16 vCPUs (AMD EPYC), summing to 3.1 min.", "r²SCAN+rVV10 single point with band energies, 2 runs (3 atoms, 256 k-points, bands at 168 k-points, cell with vacuum): 11 s each on 4 vCPUs (AMD EPYC).", "r²SCAN+rVV10 single point with band energies, 2 runs (12 atoms, 27 k-points, spin-polarised, cell with vacuum): 22 s (bands at 32 k-points) and 23 s (bands at 63 k-points) on 16 vCPUs (AMD EPYC).", "HSE06 single point with band energies, 3 runs (10 k-points, spin-polarised): from 28 s (12 atoms, bands at 4 k-points, cell with vacuum) to 3.9 min (36 atoms, bands at 8 k-points) on 32 vCPUs (AMD EPYC), summing to 5.3 min.", "PBEsol+U single point, 7 runs (6 k-points, spin-polarised): from 8 s (12 atoms, cell with vacuum) to 42 s (36 atoms) on 4 vCPUs (AMD EPYC), summing to 3.7 min.", "HSE06 single point (12 atoms, 10 k-points, spin-polarised, cell with vacuum): 17 s on 32 vCPUs (AMD EPYC).", "HSE06 single point with band energies (36 atoms, 10 k-points, bands at 8 k-points, spin-polarised): 27 min on 32 vCPUs (AMD EPYC).", "PBEsol+U search for the lowest filling of the orbitals (36 atoms, 6 k-points, spin-polarised, light settings): 4.3 min on 4 vCPUs (AMD EPYC).", "Together these used 53 vCPU-hours."]}}